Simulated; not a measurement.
{"formula": "Ge5SeS4", "space_group": "C2/m", "property": "relaxed structure and formation energy", "method": {"name": "r²SCAN", "program": "dft", "known_error": "On compounds other than oxides and halides in our tests, it missed measured formation enthalpies by 0.06 eV per atom and volumes by 1.6% on average. Its competing phases and elements may have used any of our builds. Put on one zero, their energies agreed within 0.13 meV per atom in nine of ten, but about one magnetic run in fifty ended in another state."}, "notes": ["A learned potential took the relaxation's first steps, and DFT finished it. No distortion of lower symmetry was looked for, except any that an order of spins or orbitals brings, so the crystal may be unstable against one.", "The hull is built from a list of measured and predicted phases of these elements, in the same method. Most of those were relaxed by a learned potential and then loosely by DFT, which in a few left the potential's cell as it was.", "A label such as Ge1 counts that element's sites, in the structure's order.", "The formation energy is relative to diamond Ge, trigonal Se and orthorhombic S₈.", "Our list of phases has no other structure of this formula, so none was compared."], "caution": "Some of these results are doubtful; see the notes after them.", "structure": {"cell": {"a": 12.755, "b": 3.851, "c": 9.456, "beta": 119.45}, "sites": [["Ge", "2a", 0, 0, 0], ["Ge", "4i", 0.2046, 0, 0.8021], ["Ge", "4i", 0.4024, 0, 0.614], ["Se", "2c", 0, 0, 0.5], ["S", "4i", 0.1998, 0, 0.2923], ["S", "4i", 0.4049, 0, 0.105]], "relaxed_in": "r²SCAN", "before_relaxation": {"source": "a calculated one from the Alexandria database", "space_group": "C2/m", "cell": {"a": 12.852, "b": 3.876, "c": 9.49, "beta": 119.48}, "sites": [["Ge", "2a", 0, 0, 0], ["Ge", "4i", 0.204, 0, 0.8045], ["Ge", "4i", 0.3992, 0, 0.6089], ["Se", "2c", 0, 0, 0.5], ["S", "4i", 0.2008, 0, 0.2951], ["S", "4i", 0.4033, 0, 0.1031]]}}, "values": {"formation_energy_eV_per_atom": -0.133, "energy_above_hull_meV_per_atom": 156, "cohesive_energy_eV_per_atom": 3.51, "band_gap_eV": 0.0, "states_at_fermi_level_per_eV_per_atom": 0.003, "unenhanced_sommerfeld_coefficient_mJ_per_K2_per_mol_of_atoms": 0.006, "density_g_per_cm3": 4.68, "volume_Å3_per_atom": 20.23, "magnetic_order": "none", "dimensions_of_bonding": 3, "is_polar": false, "nearest_neighbours_Å": {"Ge–S": 2.58, "Ge–Se": 2.76}, "neighbours": {"Ge1": "6 S (2 at 2.69 and 4 at 2.71 Å) [GeS₆ octahedron]", "Ge2": "5 S (2 at 2.66, 1 at 2.74 and 2 at 2.76 Å) and 1 Se at 2.76 Å [GeS₅Se octahedron]", "Ge3": "4 S (1 at 2.58, 2 at 2.71 and 1 at 2.86 Å) and 2 Se at 2.78 Å [GeS₄Se₂ octahedron, uneven bonds]", "Se": "6 Ge (2 at 2.76 and 4 at 2.78 Å)", "S1": "6 Ge at 2.66 to 2.86 Å", "S2": "6 Ge at 2.58 to 2.76 Å"}, "shortest_distances_of_other_pairs_Å": {"Ge–Ge": 3.73}, "lowest_mixture_of_other_formulas": [{"formula": "GeS2", "space_group": "P2_1/c", "share_of_atoms": 0.6, "formation_energy_eV_per_atom": -0.402, "structure_is_from": "the Materials Project"}, {"formula": "Ge", "share_of_atoms": 0.25}, {"formula": "GeSe2", "space_group": "P2_1/c", "share_of_atoms": 0.15, "formation_energy_eV_per_atom": -0.317, "structure_is_from": "the Materials Project"}], "energy_above_that_mixture_meV_per_atom": 156}, "notes_on_the_results": {"notes": ["The states at the Fermi level are averaged over about 0.1 eV. The mesh of k-points doesn't resolve so few, so they and the Sommerfeld coefficient are only rough.", "Through its 6 S, Ge1 shares edges with 12 Ge, and corners with 6 Ge (Ge–S–Ge 176 to 177°). Through its 1 Se and 5 S, Ge2 shares edges with 12 Ge, and corners with 6 Ge (Ge–S/Se–Ge 177 to 180°). Through its 2 Se and 4 S, Ge3 shares edges with 12 Ge, and corners with 6 Ge (Ge–S/Se–Ge 176 to 180°).", "No moments survive from a start with parallel spins.", "Any gap is under 0.05 eV, as the valence and conduction bands touch or nearly do. They are at most 0.01 eV apart.", "Its bands, in r²SCAN, touch or overlap only slightly, and that functional can close a real gap."]}, "run_times": {"relaxation_and_ground_state": ["The learned potential PET-MAD, first guess at the structure, which DFT may not use (10 atoms): 14 s on 4 vCPUs (AMD EPYC).", "r²SCAN single point (10 atoms, 48 k-points, spin-polarised): 13 s on 4 vCPUs (AMD EPYC).", "r²SCAN relaxation, 2 runs (10 atoms, 200 k-points): 6 s (2 steps) and 11 s (8 steps) on 16 vCPUs (AMD EPYC).", "r²SCAN single point with band energies, 2 runs (10 atoms, 108 k-points): 11 s (bands at 220 k-points) and 20 s (bands at 1,031 k-points) on 16 vCPUs (AMD EPYC).", "r²SCAN single point with band energies, 2 runs (10 atoms, 108 k-points): 14 s (bands at 42 k-points) and 14 s (bands at 40 k-points) on 4 vCPUs (AMD EPYC).", "Together these used 16 vCPU-minutes."]}}